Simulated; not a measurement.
{"formula": "NaTlAg2Cl6", "space_group": "R3", "property": "refractive index and optical absorption", "method": {"name": "r²SCAN+rVV10 by independent particles, moved to HSE06's gap, without excitons, local fields, phonons or spin–orbit coupling", "program": "dft", "known_error": "In our tests on 54 crystals with direct gaps over 1.2 eV, it missed the refractive index measured below the gap by 3% on average, while Abbe numbers were about a quarter too high, and absorption near the edge was often only half the measured."}, "notes": ["If p, d or f levels of Tl form a band edge, spin–orbit coupling mixes them, which can brighten a weak or forbidden transition, though not one that parity forbids, and can shrink the spread between polarisations.", "The onsets share the error of HSE06's gap. In our tests on 80 compounds of Cu or Ag, HSE06 missed the measured gap by 0.35 eV on average, and was usually too narrow.", "In our tests on five halides of Tl or Pb, HSE06's gap with the coupling was 0.4 to 1.0 eV narrower than the measured one.", "The remaining notes are on the crystal's structure and ground state.", "r²SCAN+rVV10 puts Cu's and Ag's filled d levels too high, so such a compound's gap is typically 1 to 2 eV too narrow, and can close."], "caution": "Some of these results are doubtful; see the notes after them.", "structure": {"cell": {"a": 6.808, "c": 18.17}, "sites": [["Na", "3a", 0, 0, 0], ["Tl", "3a", 0, 0, 0.4929], ["Ag", "3a", 0, 0, 0.2913], ["Ag", "3a", 0, 0, 0.7999], ["Cl", "9b", 0.0019, 0.6987, 0.403], ["Cl", "9b", 0.0243, 0.3362, 0.5681]], "relaxed_in": "r²SCAN+rVV10", "starting_structure": "a calculated one from the Alexandria database"}, "values": {"refractive_index_at_long_wavelengths": 1.97, "electronic_permittivity": 3.9, "refractive_index_at_589_nm": 2.11, "refractive_index_at_589_nm_by_polarisation": {"across c": 2.13, "along c": 2.08}, "birefringence_at_long_wavelengths": 0.03, "birefringence_at_589_nm": 0.054, "abbe_number": null, "onset_of_direct_absorption_at_1_per_μm_eV": 2.41, "onset_above_band_gap_eV": 0.35, "onset_of_direct_absorption_at_10_per_μm_eV": 3.03, "direct_absorption_at_589_nm_per_μm": 0.13, "efficiency_of_an_ideal_solar_cell_0.5_μm_thick_by_direct_absorption_percent": 14.1}, "ground_state": {"method": "r²SCAN+rVV10", "program": "dft", "energy_above_hull_meV_per_atom": 8, "magnetic_order": "none"}, "notes_on_the_results": {"notes": ["Every transition is moved up by 0.96 eV, which makes the least direct gap 2.06 eV, as in HSE06. That is also its band gap.", "The transition across r²SCAN+rVV10's least direct gap, at Γ, is weak: its Kane energy 2|p|²/m is 0.03 eV, as a mean over polarisations (0.05 across c and 0.00 along c). That is summed over the 2 transitions within about 0.03 eV of the lowest. The first transition at that point whose mean Kane energy is 1 eV or more lies 2.72 eV higher.", "Direct absorption that is under 1 per μm, but can still matter in a thick piece, begins at the least direct gap of 2.06 eV.", "Some polarisation reaches 1 per μm at 2.38 eV, and at 2.46 eV all of them do, a spread of 0.09 eV. By axis, it is first reached at 2.38 eV across c and 2.46 eV along c.", "Up to 9 eV, the mean ε₂, smoothed by 0.1 eV, has peaks of 1.6 at 3.2 eV, 2.4 at 4.0 eV, 1.4 at 5.2 eV and 4.1 at 6.6 eV.", "Light of 589 nm lies above the direct gap, so the index there is the real part of a complex one, which we haven't tested and which can change fast with the wavelength. The mean index rises by 0.2215 from 656 to 486 nm, for an Abbe number of 5.0, which doesn't count, since the crystal absorbs at or near those wavelengths.", "Sunlight (AM1.5G) offers 13.2 mA/cm² above the band gap of 2.06 eV, of which a film 500 nm thick on a mirror, with no reflection at its front, absorbs 8.8. With only the radiative loss of a perfect absorber with that gap, a film's efficiency would be 14.1%."]}, "run_times": {"this_property": ["HSE06 single point (10 atoms, 4×4×4 k-mesh): 23 s on 16 vCPUs (Intel Xeon).", "r²SCAN+rVV10 single point with independent-particle optics (10 atoms, 4×4×4 k-mesh, 96 bands, k·p interpolation between the k-points): 53 s on 4 vCPUs (Intel Xeon).", "r²SCAN+rVV10 single point with independent-particle optics (10 atoms, 4×4×4 k-mesh, 1 k-point for the optics, 16 empty bands): 36 s on 4 vCPUs (Intel Xeon).", "Together these used 12 vCPU-minutes."]}}